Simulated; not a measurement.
{"formula": "Ta3W2Mo3", "space_group": "Immm", "property": "electric field gradients and quadrupole couplings", "method": {"name": "r²SCAN", "program": "dft", "known_error": "In our tests on 74 crystals, 83 quadrupole couplings of various elements lay typically 10% from the measured ones, and within 25% four times in five, though small ones can be far off."}, "notes": ["The gradients are for atoms at rest. Vzz is the tensor's principal value of largest size. A coupling is the size of eQVzz/h, for the isotope's tabulated quadrupole moment Q (Stone, IAEA, INDC(NDS)-0833, 2021). A site's number counts its element's sites in the structure's order.", "Spin–orbit coupling is left out, which can move the gradients at and beside Ta and W. In our tests it moved some heavy elements' by next to nothing, and Bi's in Bi₂Se₃ by over half.", "We haven't compared a gradient at W with measurement, so the known error doesn't cover it."], "caution": "Some of these results are doubtful; see the notes after them.", "values": {"sites": {"Ta1": {"Vzz_1e21_V_per_m2": -2.06, "asymmetry": 0.37, "isotope": "181Ta", "quadrupole_coupling_size_MHz": 158, "highest_NQR_line_MHz": 33.4}, "Ta2": {"Vzz_1e21_V_per_m2": 1.36, "asymmetry": 0.48, "isotope": "181Ta", "quadrupole_coupling_size_MHz": 104, "highest_NQR_line_MHz": 21.8}, "W": {"Vzz_1e21_V_per_m2": -4.22, "asymmetry": 0.37}, "Mo1": {"Vzz_1e21_V_per_m2": 0.86, "asymmetry": 0.14, "Vzz_axis": "along b", "isotope": "95Mo", "quadrupole_coupling_size_MHz": 0.458, "highest_NQR_line_MHz": 0.137}, "Mo2": {"Vzz_1e21_V_per_m2": 1.64, "asymmetry": 0.56, "Vzz_axis": "along b", "isotope": "95Mo", "quadrupole_coupling_size_MHz": 0.872, "highest_NQR_line_MHz": 0.248}}}, "structure": {"cell": {"a": 3.2, "b": 4.523, "c": 18.177}, "sites": [["Ta", "2a", 0, 0, 0], ["Ta", "4j", 0.5, 0, 0.3756], ["W", "4i", 0, 0, 0.2473], ["Mo", "2c", 0.5, 0.5, 0], ["Mo", "4j", 0.5, 0, 0.1281]], "relaxed_in": "r²SCAN", "starting_structure": "a guess, made by putting other elements into another crystal's structure, and relaxing or resizing it with learned potentials"}, "ground_state": {"method": "r²SCAN", "program": "dft", "energy_above_hull_meV_per_atom": 0, "magnetic_order": "none"}, "notes_on_the_results": {"notes": ["By Löwdin's projections, Mo1's d orbitals hold 5.44 electrons, and dxy + dx²−y² − (dxz + dyz)/2 − dz² is +0.02, with z along the axis of Vzz; Mo2's d orbitals hold 5.40 electrons, and dxy + dx²−y² − (dxz + dyz)/2 − dz² is −0.02, with z along the axis of Vzz. These counts move charge from anions to cations, so they compare only between sites with like neighbours, and to about 0.03 electron. A positive imbalance makes Vzz more positive, but uneven p orbitals, which aren't counted, often outweigh it.", "At Ta1, Ta2 and W, a coarser mesh of k-points may change the gradient by up to a quarter, or by 0.04 × 10²¹ V/m² where it is small.", "The remaining notes are on the crystal's structure and ground state.", "Learned potentials relaxed some other structures of this formula and put them higher, and DFT didn't calculate them, so one may still be lower."]}, "run_times": {"this_property": ["r²SCAN single point with electric field gradients, 2 runs (8 atoms): 12 s (1,620 k-points) and 23 s (3,240 k-points) on 16 vCPUs (AMD EPYC).", "r²SCAN single point (8 atoms, 640 k-points): 29 s on 4 vCPUs (AMD EPYC).", "Together these used 11 vCPU-minutes."]}}